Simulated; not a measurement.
{"formula": "Ba8NiCu2", "space_group": "C2/m", "property": "magnetic ground state among collinear orders", "method": {"name": "r²SCAN+rVV10", "program": "dft", "known_error": "On metals of V to Ni other than oxides and halides in our tests, it told rightly whether a magnet has a net moment or is an antiferromagnet in 82 of 96, made strong magnets' net moments 14% too large on average, and gave moments to 13 of 22 that have no magnetic order. Its competing phases and elements may have used any of our builds. Put on one zero, their energies agreed within 0.13 meV per atom in nine of ten, but about one magnetic run in fifty ended in another state."}, "notes": ["The moments are spins alone, and a site's is that within a sphere whose radius is about 0.4 of its atom's shortest bond.", "A label such as Ba2 counts that element's sites, in the structure's order.", "r²SCAN+rVV10 can give a metal moments that are too large, or that the real one lacks, and can choose the wrong order."], "caution": "Some of these results are doubtful; see the notes after them.", "structure": {"cell": {"a": 14.889, "b": 8.488, "c": 8.367, "beta": 91.42}, "sites": [["Ba", "4i", 0.198, 0, 0.8883], ["Ba", "4i", 0.2844, 0, 0.403], ["Ba", "8j", 0.0364, 0.2462, 0.2483], ["Ni", "2a", 0, 0, 0], ["Cu", "4i", 0.079, 0, 0.5402]], "relaxed_in": "r²SCAN+rVV10", "starting_structure": "a calculated one from the Alexandria database"}, "values": {"magnetic_order": "ferromagnetic", "kind_of_order_is_decided_in_this_method": false, "net_moment_μB_per_formula_unit": 0.42, "magnetisation_T": 0.009, "site_moments_μB": {"Ba2": 0.04, "Ni": 0.05}, "spin_polarisation_at_fermi_level_percent": -25, "list_of_orders": [{"order": "parallel spins", "energy_meV_per_magnetic_atom": 0}, {"order": "no moments", "energy_meV_per_magnetic_atom": 175}]}, "ground_state": {"method": "r²SCAN+rVV10", "program": "dft", "energy_above_hull_meV_per_atom": 67}, "notes_on_the_results": {"notes": ["By their coarse meshes of k-points, the list's energies can be several meV off.", "The polarisation is averaged over about 0.1 eV, and is negative since it favours the minority spin.", "The magnetic order is undecided, since no order with opposed spins was tried. The values are for parallel spins.", "This is the lowest state found from two collinear starts. The list's distances and energies, per Ni, are from rougher runs with fewer k-points, on the structure relaxed from parallel spins. With the two compared states relaxed and with the full k-points, the best other state lies 167 meV per Ni higher. Most of the moment lies outside the spheres of the atoms that count as magnetic, so these energies aren't couplings between those atoms' spins."]}}